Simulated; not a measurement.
{"formula": "CeScNi2Ge2", "space_group": "P-3m1", "property": "Bader charges", "method": {"name": "r²SCAN, with Bader's analysis of the density", "program": "our DFT code", "known_error": "In our tests on over 100 crystals, our DFT code's and VASP's mean charges of an element differed by 0.01 e in the median, and by about 0.3 e at most, in perchlorates, where our DFT code's match a calculation with all the electrons."}, "notes": ["A Bader charge is not an oxidation state: in a salt it's usually smaller, and in an alloy it also counts how the atoms share the space.", "Our own script averages the atoms' charges, and gives any maximum of the density on a bond between two like atoms of a non-metal or metalloid to those atoms.", "Electrons between the atoms, as in an electride, count as an atom's unless the density has a maximum there.", "The remaining notes are on the crystal's structure and ground state.", "r²SCAN leaves the 4f electron of trivalent Ce at the Fermi level, which can make an insulator a metal. A partly filled 4f shell has several states in r²SCAN, and a calculation can end in one that is up to 0.1 eV per atom above the lowest.", "r²SCAN can give a metal moments that are too large, or that the real one lacks, and can choose the wrong order."], "values": {"mean_charges_e": {"Ce": 1.52, "Sc": 1.55, "Ni": -0.64, "Ge": -0.89}, "mean_basin_volumes_Å3": {"Ce": 21.4, "Sc": 10.1, "Ni": 16.2, "Ge": 20.9}}, "structure": {"cell": {"a": 4.18, "c": 6.988}, "sites": [["Ce", "1a", 0, 0, 0], ["Sc", "1b", 0, 0, 0.5], ["Ni", "2d", "1/3", "2/3", 0.3195], ["Ge", "2d", "1/3", "2/3", 0.7118]], "relaxed_in": "r²SCAN", "starting_structure": "a calculated one from the Alexandria database"}, "ground_state": {"method": "r²SCAN", "program": "our DFT code", "energy_above_hull_meV_per_atom": 0, "magnetic_order": "antiferromagnetic"}, "run_times": {"this_property": ["Our DFT code, r²SCAN single point with Bader charges (24 atoms, 288 k-points, spin-polarised): 3.8 min on 16 vCPUs (Intel Xeon)."]}}